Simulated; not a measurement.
{"material": "amorphous Al₄₆Hf₂₈Si₂₀La₆ oxide", "family": "amorphous high-κ oxides", "design": {"base": "Al", "second": "Si", "second_percent": 20, "third": "Hf", "third_percent": 28, "fourth": "La", "fourth_percent": 6, "nitrogen": 0}, "nominal_atomic_percent": {"Al": 16.79, "Hf": 10.22, "La": 2.19, "O": 63.5, "Si": 7.3}, "method": "One cell of this glass, which learned potentials quenched from the melt and DFT then relaxed. One cell's values scatter about the glass's. Springs kept the hot anions from pairing. So fast a quench leaves more disorder than a real glass has, and the composition may really crystallise or unmix. VASP then calculated the cells in r²SCAN+rVV10 at one k-point, without spin. A cell counts as relaxed if no force is over 0.15 eV/Å. A learned potential proposes how the ions follow a strain or a field, and directions in which it slides are pinned. That can leave one cell's modulus a fifth too high. The moduli are Voigt's averages, an upper bound. Neighbours are counted within 1.32 times the cation's usual distance to its three nearest anions, and their means are over the cations. The mean bond length averages each kind of bond's median. The formation energy is from the elements' crystals and molecules, whose runs had their own cutoff and k-meshes, with no correction. The electrons' responses are plain r²SCAN's. The spectrum is of independent electrons on a finer mesh, with the empty bands raised by HSE06's shift. Tauc's line is fitted where α is 30,000 to 200,000 per cm, and no gap is given where it ends well below the cells' lowest transitions. The index is at 633 nm, from ε∞ in a finite field, with that spectrum's dispersion.", "check_against_measurements": {"summary": "Against measurements on dense films and bulk glasses of oxides and oxynitrides, this method's mean error, and its root-mean-square error in a change, were: density 1% low and 5% (45 cases); Young's modulus 18% low and 21% (29 cases); index 1% high and 3% (34 cases); dielectric constant κ 3% low and 37% (76 cases); Tauc gap 13% low and 23% (31 cases, and 1 with no value). Over amorphous materials of all sorts, they were 1% high and 2% for 50 bond lengths, and 1% high and 13% for 53 coordination numbers. No formation energy or thermal conductivity was compared.", "properties": {"density": {"bar": "met", "least_change_taken_as_resolved": "12%"}, "Young's modulus": {"bar": "missed, with an error in a change of 21% (23% among films), against a bar of 11% and 64% for predicting no change", "least_change_taken_as_resolved": "26%"}, "refractive index": {"bar": "missed, with an error in a change of 4.1% among films, against a bar of 3.5% and 19% for predicting no change", "least_change_taken_as_resolved": "7%"}, "dielectric constant κ": {"bar": "missed, with an error in a change of 37% (45% among films), against a bar of 15% and 90% for predicting no change", "least_change_taken_as_resolved": "57%"}, "Tauc gap": {"bar": "missed, with an error in a change of 23%, against a bar of 9% and 39% for predicting no change", "least_change_taken_as_resolved": "26%"}, "mean bond length": {"bar": "missed, with an error in a change of 2.7% among films, against a bar of 2% and 22% for predicting no change", "least_change_taken_as_resolved": "4%"}, "mean coordination number": {"bar": "missed, with an error in a change of 13% (15% among films), against a bar of 10% and 69% for predicting no change", "least_change_taken_as_resolved": "17%"}}}, "atoms_in_the_cell": {"Al": 18, "Hf": 10, "La": 2, "O": 66, "Si": 8}, "density_g_per_cm3": 5.228, "youngs_modulus_gpa": 116.72, "mean_coordination": 5.184, "mean_bond_length_angstrom": 1.953, "formation_energy_ev_per_atom": -3.303, "bulk_modulus_gpa": 93.678, "shear_modulus_gpa": 45.158, "failures": [], "structure_from_the_learned_potential": {"cubic_cell_side_angstrom": 10.702, "positions_angstrom": {"Al": [[6.384, 7.75, 1.602], [2.536, 1.392, 1.362], [2.861, 1.76, 7.095], [0.261, 0.856, 6.114], [10.009, 3.067, 4.413], [4.021, 3.993, 1.717], [7.575, 7.246, 6.452], [2.993, 7.12, 1.262], [3.846, 9.646, 0.153], [8.479, 8.728, 8.358], [8.897, 7.079, 3.569], [9.163, 9.638, 5.103], [10.568, 0.885, 10.426], [9.16, 1.508, 2.4], [7.469, 1.045, 5.003], [8.994, 7.261, 0.427], [3.824, 10.033, 8.365], [6.151, 10.253, 3.31]], "Hf": [[5.604, 3.325, 6.561], [5.57, 7.489, 9.434], [8.306, 1.343, 7.843], [0.203, 9.649, 2.367], [1.766, 8.863, 5.936], [5.741, 5.867, 4.53], [7.454, 0.341, 0.151], [6.582, 3.118, 3.016], [2.676, 2.874, 4.082], [0.81, 8.482, 9.527]], "La": [[2.286, 5.641, 6.894], [7.258, 3.863, 10.26]], "O": [[9.34, 0.291, 0.992], [1.024, 0.576, 1.142], [7.489, 10.031, 4.432], [4.248, 7.251, 7.91], [4.617, 9.563, 3.733], [5.873, 7.576, 5.787], [10.153, 3.261, 2.514], [7.868, 10.311, 8.925], [7.938, 4.571, 2.496], [3.851, 1.112, 8.413], [4.595, 7.933, 0.65], [10.242, 5.807, 3.158], [0.766, 2.139, 4.867], [0.863, 6.985, 5.154], [2.626, 5.241, 9.016], [9.776, 8.545, 3.797], [3.743, 3.27, 10.406], [1.387, 7.919, 7.648], [3.944, 9.476, 6.705], [9.496, 7.749, 9.401], [6.644, 1.47, 6.526], [10.341, 1.844, 7.539], [5.124, 9.58, 9.504], [3.845, 0.878, 0.26], [7.869, 3.414, 7.655], [5.689, 3.654, 1.287], [10.305, 4.342, 8.216], [10.325, 8.386, 0.991], [5.539, 6.747, 2.812], [0.69, 2.388, 9.901], [8.11, 7.387, 2.081], [1.83, 9.469, 3.885], [1.894, 7.399, 10.694], [2.073, 6.781, 2.723], [3.045, 0.929, 3.096], [5.182, 3.13, 8.474], [3.824, 2.46, 5.788], [6.953, 7.847, 8.095], [7.749, 6.555, 4.759], [3.506, 5.425, 0.855], [2.547, 3.037, 2.02], [8.701, 1.872, 9.793], [6.625, 4.024, 4.883], [8.298, 5.868, 7.274], [4.659, 5.074, 6.152], [2.618, 9.613, 9.533], [9.439, 5.405, 0.6], [9.97, 0.339, 3.43], [5.296, 5.45, 9.726], [1.944, 0.387, 6.611], [4.435, 3.981, 3.472], [6.091, 1.608, 10.101], [8.99, 0.672, 5.982], [6.533, 9.729, 1.629], [2.906, 9.431, 1.673], [0.073, 9.831, 5.809], [6.072, 1.281, 3.758], [1.707, 4.644, 4.329], [7.152, 7.353, 10.686], [10.636, 10.283, 9.289], [8.663, 8.646, 6.557], [9.656, 4.161, 5.676], [1.858, 3.103, 7.568], [7.623, 1.937, 1.573], [3.317, 7.403, 5.465], [8.439, 2.247, 4.008]], "Si": [[4.554, 1.996, 9.677], [9.046, 4.492, 7.126], [3.784, 4.891, 9.992], [9.476, 4.734, 2.07], [1.154, 6.122, 3.83], [4.457, 7.931, 6.468], [3.191, 9.985, 3.181], [0.48, 2.967, 8.432]]}}, "structure_relaxed_by_dft": {"cubic_cell_side_angstrom": 10.674, "positions_angstrom": {"Al": [[6.367, 7.714, 1.586], [2.516, 1.411, 1.341], [2.863, 1.754, 7.073], [0.251, 0.856, 6.114], [9.981, 3.048, 4.401], [4.007, 3.989, 1.718], [7.549, 7.233, 6.412], [2.999, 7.109, 1.274], [3.843, 9.628, 0.157], [8.465, 8.698, 8.313], [8.874, 7.049, 3.551], [9.149, 9.623, 5.062], [10.497, 0.914, 10.394], [9.124, 1.479, 2.407], [7.435, 1.041, 5.005], [8.976, 7.229, 0.406], [3.835, 10.017, 8.341], [6.12, 10.215, 3.317]], "Hf": [[5.585, 3.327, 6.547], [5.549, 7.479, 9.398], [8.283, 1.338, 7.84], [0.187, 9.627, 2.342], [1.757, 8.861, 5.932], [5.71, 5.844, 4.509], [7.421, 0.312, 0.159], [6.556, 3.097, 3.016], [2.665, 2.85, 4.075], [0.812, 8.462, 9.511]], "La": [[2.245, 5.644, 6.882], [7.249, 3.874, 10.268]], "O": [[9.307, 0.243, 1.021], [1.007, 0.585, 1.136], [7.469, 10.002, 4.419], [4.225, 7.249, 7.884], [4.587, 9.529, 3.742], [5.853, 7.559, 5.754], [10.13, 3.226, 2.502], [7.86, 10.271, 8.908], [7.923, 4.53, 2.457], [3.844, 1.119, 8.397], [4.594, 7.924, 0.643], [10.218, 5.783, 3.137], [0.771, 2.131, 4.864], [0.839, 6.966, 5.146], [2.602, 5.227, 8.998], [9.751, 8.517, 3.764], [3.733, 3.262, 10.393], [1.369, 7.887, 7.626], [3.948, 9.47, 6.679], [9.475, 7.714, 9.357], [6.619, 1.471, 6.526], [10.317, 1.848, 7.541], [5.137, 9.576, 9.487], [3.856, 0.881, 0.274], [7.868, 3.408, 7.667], [5.672, 3.633, 1.283], [10.306, 4.359, 8.183], [10.312, 8.335, 0.971], [5.508, 6.716, 2.781], [0.703, 2.407, 9.895], [8.089, 7.34, 2.06], [1.804, 9.456, 3.878], [1.919, 7.381, 10.662], [2.075, 6.775, 2.729], [3.032, 0.932, 3.078], [5.164, 3.145, 8.462], [3.828, 2.443, 5.766], [6.925, 7.837, 8.053], [7.722, 6.529, 4.73], [3.509, 5.421, 0.859], [2.529, 3.046, 2.022], [8.733, 1.834, 9.806], [6.614, 4.013, 4.875], [8.276, 5.866, 7.246], [4.641, 5.074, 6.147], [2.628, 9.59, 9.503], [9.423, 5.372, 0.573], [9.932, 0.325, 3.458], [5.281, 5.447, 9.696], [1.94, 0.378, 6.605], [4.433, 3.976, 3.471], [6.108, 1.605, 10.042], [8.963, 0.687, 5.982], [6.506, 9.689, 1.634], [2.891, 9.401, 1.665], [0.064, 9.81, 5.798], [6.036, 1.27, 3.764], [1.702, 4.629, 4.32], [7.144, 7.332, 10.636], [10.62, 10.266, 9.272], [8.644, 8.627, 6.516], [9.628, 4.15, 5.657], [1.871, 3.102, 7.544], [7.587, 1.896, 1.576], [3.294, 7.396, 5.436], [8.401, 2.239, 4.002]], "Si": [[4.557, 2.0, 9.653], [9.028, 4.488, 7.111], [3.766, 4.881, 9.967], [9.467, 4.703, 2.047], [1.146, 6.106, 3.824], [4.442, 7.919, 6.435], [3.168, 9.959, 3.174], [0.499, 2.977, 8.419]]}}, "run_times": ["melt and quench on the learned potential PET-MAD-S 1.6 (with VASP's single points, to correct its pressure), 6 runs (96 to 104 atoms): 9,882 to 11,354 s each on 4 vCPUs (AMD EPYC).", "r²SCAN+rVV10 relaxation in VASP, 6 runs (96 to 104 atoms): 275 to 551 s each on 16 vCPUs (AMD EPYC, Intel Xeon).", "r²SCAN response to a field in VASP, 4 runs (96 to 101 atoms): 1,489 to 2,055 s each on 16 vCPUs (AMD EPYC).", "r²SCAN+rVV10 force constants in VASP, 4 runs (96 to 101 atoms): 424 to 991 s each on 16 vCPUs (AMD EPYC, Intel Xeon).", "r²SCAN+rVV10 elastic constants in VASP, 6 runs (96 to 104 atoms): 784 to 2,797 s each on 16 vCPUs (AMD EPYC).", "HSE06 levels in VASP, 4 runs (96 to 101 atoms): 220 to 248 s each on 16 vCPUs (AMD EPYC).", "r²SCAN optical spectrum in VASP, 4 runs (96 to 101 atoms): 485 to 686 s each on 16 vCPUs (AMD EPYC)."]}